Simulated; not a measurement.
{"formula": "KCdI2Br", "space_group": "P2_1/m", "property": "electric field gradients and quadrupole couplings", "method": {"name": "r²SCAN+rVV10", "program": "dft", "known_error": "In our tests on 74 crystals, 83 quadrupole couplings of various elements lay typically 10% from the measured ones, and within 25% four times in five, though small ones can be far off."}, "notes": ["The gradients are for atoms at rest. Vzz is the tensor's principal value of largest size. A coupling is the size of eQVzz/h, for the isotope's tabulated quadrupole moment Q (Stone, IAEA, INDC(NDS)-0833, 2021). A site's number counts its element's sites in the structure's order.", "Spin–orbit coupling is left out, which can move the gradients at and beside I. In our tests it moved some heavy elements' by next to nothing, and Bi's in Bi₂Se₃ by over half.", "The remaining notes are on the crystal's structure and ground state.", "The gap of a halide in r²SCAN+rVV10 is typically 25 to 35% too narrow, by our tests.", "With spin–orbit coupling a gap in r²SCAN+rVV10 is usually too narrow, so it needn't be nearer the real one than the gap without."], "caution": "The crystal's structure or ground state is in some doubt; see the notes after the results.", "structure": {"cell": {"a": 10.181, "b": 4.443, "c": 8.358, "beta": 103.65}, "sites": [["K", "2e", 0.1529, 0.25, 0.2495], ["Cd", "2e", 0.3344, 0.25, 0.813], ["I", "2e", 0.6301, 0.25, 0.9065], ["I", "2e", 0.6766, 0.25, 0.4233], ["Br", "2e", 0.0764, 0.25, 0.827]], "relaxed_in": "r²SCAN+rVV10", "starting_structure": "a calculated one from the Alexandria database"}, "values": {"sites": {"K": {"Vzz_1e21_V_per_m2": 0.67, "asymmetry": 0.63, "isotope": "39K", "quadrupole_coupling_size_MHz": 0.976, "highest_NQR_line_MHz": 0.519}, "Cd": {"Vzz_1e21_V_per_m2": -6.61, "asymmetry": 0.32}, "I1": {"Vzz_1e21_V_per_m2": 13.8, "asymmetry": 0.34, "isotope": "127I", "quadrupole_coupling_size_MHz": 230, "highest_NQR_line_MHz": 67.4}, "I2": {"Vzz_1e21_V_per_m2": -29.0, "asymmetry": 0.51, "isotope": "127I", "quadrupole_coupling_size_MHz": 482, "highest_NQR_line_MHz": 138}, "Br": {"Vzz_1e21_V_per_m2": 22.0, "asymmetry": 0.14, "Vzz_axis": "along a (towards a neighbouring Cd)", "isotope": "79Br", "quadrupole_coupling_size_MHz": 164, "highest_NQR_line_MHz": 82.2}}}, "ground_state": {"method": "r²SCAN+rVV10", "program": "dft", "energy_above_hull_meV_per_atom": 38, "magnetic_order": "none"}, "notes_on_the_results": {"notes": ["By Löwdin's projections, Br's p orbital along the axis of Vzz holds 1.81 electrons, and the two across it 1.96 each on average. These counts move charge from anions to cations, so they compare only between sites with like neighbours, and to about 0.03 electron. In our tests an imbalance of under 0.2 electron followed the gradient poorly.", "The remaining notes are on the crystal's structure and ground state.", "The crystal's relaxation moved far from the starting structure."]}, "run_times": {"this_property": ["r²SCAN+rVV10 single point with electric field gradients (10 atoms, 120 k-points): 7 s on 16 vCPUs (AMD EPYC).", "r²SCAN+rVV10 single point (10 atoms, 120 k-points): 18 s on 16 vCPUs (Intel Xeon).", "Together these used 6.7 vCPU-minutes."]}}